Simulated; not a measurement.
{"formula": "HgCd2Te3", "space_group": "Cc", "property": "surface energy and band edges", "of": {"face": "(1 1 0)", "terminations": ["Te, with Cd at 0.27 Å, Te at 1.10 Å, Cd at 1.38 Å, Te at 2.19 Å, Cd at 2.48 Å, Te at 3.29 Å and Cd at 3.57 Å beneath it as cut", "Hg, with Te at 0.27 Å and Hg at 1.10 Å beneath it as cut"]}, "method": {"name": "r²SCAN+rVV10 on a slab", "program": "dft"}, "notes": ["The cut breaks 4.8 Hg–Te (2.83 Å) and 3.2 Cd–Te (2.82 Å) bonds per nm², for the two new faces together.", "The slab's two sides differ, so its energy and stress are their means, and any pair of numbers is in the order of the terminations.", "The slab is bare and stoichiometric. A learned potential (PET-OMat) chose its cut.", "The values leave out spin–orbit coupling.", "The remaining notes are on the crystal's structure and ground state.", "The ground state's two gaps alone don't show whether spin–orbit coupling has inverted the bands.", "Without spin–orbit coupling, a narrow gap in r²SCAN+rVV10 of a compound of Sb, Te, Hg or Tl can be too wide as well as too narrow.", "With spin–orbit coupling a gap in r²SCAN+rVV10 is usually too narrow, unless the bands are inverted, so it needn't be nearer the real one than the gap without."], "caution": "Some of these results are doubtful; see the notes after them.", "structure": {"cell": {"a": 7.985, "b": 13.828, "c": 7.989, "beta": 109.52}, "sites": [["Hg", "4a", 0, 0.0832, 0], ["Cd", "4a", -0.0007, 0.4168, 0.0005], ["Cd", "4a", 0.0005, 0.25, 0.5005], ["Te", "4a", 0.3751, 0.2497, 0.6261], ["Te", "4a", 0.3744, 0.4164, 0.1247], ["Te", "4a", 0.3759, 0.0835, 0.126]], "relaxed_in": "r²SCAN+rVV10", "starting_structure": "a calculated one from the Alexandria database", "slab": {"atoms": 36, "thickness_A": 19.8, "surface_cell": {"a": 7.98, "b": 7.99, "gamma": 99.6}}}, "values": {"mean_surface_energy_J_per_m2": null, "ionisation_energy_eV": null, "electron_affinity_eV": null}, "ground_state": {"method": "r²SCAN+rVV10", "program": "dft", "energy_above_hull_meV_per_atom": 4, "magnetic_order": "none"}, "notes_on_the_results": {"notes": ["As cut, the slab has an electric field inside, from a polar cut or from charge that passes between its sides, and it wasn't relaxed. Another termination of this face needn't have one. Such a field tilts a slab's levels, and makes its energy depend on its thickness. So its figures are unreliable, and none is given as a value."], "on_the_method": {"known_error": "None applies, since it gives no value."}}, "run_times": {"this_property": ["The learned potential PET-OMat, first guess at the structure, which DFT may not use (12 atoms): 16 s on 4 vCPUs (Intel Xeon).", "The learned potential PET-OMat, screening and relaxations of candidate slabs, 4 runs (at most 128 atoms): from 45 s (1 face) to 3.0 min (15 faces) on 16 vCPUs, summing to 5.6 min.", "r²SCAN+rVV10 relaxation in a fixed cell (24 atoms, 9 k-points, cell with vacuum, 6 steps): 3.1 min on 4 vCPUs (Intel Xeon 6975P-C).", "r²SCAN+rVV10 single point, 4 runs: from 65 s (12 atoms, 80 k-points) to 2.3 min (24 atoms, 16 k-points, cell with vacuum) on 4 vCPUs (Intel Xeon), summing to 7.0 min.", "r²SCAN+rVV10 relaxation in a fixed cell (36 atoms, 9 k-points, cell with vacuum, 5 steps): 5 s on one H100 GPU.", "r²SCAN+rVV10 relaxation in a fixed cell, 4 runs (cell with vacuum): from 43 s (60 atoms, 3 k-points, 4 steps) to 8.6 min (96 atoms, 3 k-points, 5 steps) on 16 vCPUs, summing to 12 min.", "r²SCAN+rVV10 single point (36 atoms, 16 k-points, cell with vacuum): 4 s on one H100 GPU.", "r²SCAN+rVV10 single point, 15 runs: from 14 s (12 atoms, 96 k-points) to 3.8 min (60 atoms, 8 k-points, cell with vacuum) on 16 vCPUs, summing to 24 min.", "r²SCAN+rVV10 single point with band energies, 3 runs (cell with vacuum): from 61 s (36 atoms, 16 k-points, bands at 20 k-points) to 4.4 min (96 atoms, 8 k-points, bands at 11 k-points) on 16 vCPUs (AMD EPYC), summing to 9.8 min.", "r²SCAN+rVV10 single point with band energies, 2 runs (12 atoms, bands at 1 k-point): 21 s (60 k-points) and 48 s (36 k-points) on 4 vCPUs (Intel Xeon).", "HSE06 single point with band energies (12 atoms, 36 k-points, bands at 1 k-point): 51 s on 32 vCPUs (Intel Xeon).", "HSE06 single point, 3 runs (cell with vacuum): from 75 s (24 atoms, 9 k-points) to 10 min (60 atoms, 3 k-points) on 16 vCPUs, summing to 19 min.", "Together these used 20 vCPU-hours and 10 s of an H100.", "These runs were for 5 cuts of its faces together."]}}